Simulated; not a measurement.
{"formula": "Y2CuSe", "space_group": "Cmcm", "property": "orbital make-up of the electronic states", "method": {"name": "r²SCAN, with Löwdin's projections of the states", "program": "our DFT code", "known_error": "In our tests on 61 crystals, our DFT code and VASP agreed within 0.05 eV on a centre and 1 point on a share nine times in ten, but another choice of orbitals often changes a share by 10 to 60% of itself, and typically moves a centre by 0.1 eV, or by 0.3 for an early metal's d and 0.7 for a metal's p."}, "notes": ["Our DFT code projects the states on free atoms' orbitals, made orthogonal by Löwdin's method, and our own script averages over energy, so counts and shares are approximate.", "A shell's centre is the mean energy of the middle 80% of its filled states, over all its element's atoms, and its marks are the means around their 10% and 90% points. Its count includes its share of the bonds, so a formally empty shell has one too.", "Energies are from the Fermi level, and states are counted down to −12 eV, or −17 for Y 4d and Se 4p. A shell may have gaps between its marks, so its centre is a mean and needn't be a level. Weight in a distant band can pull a mark far out, and the centre too.", "Densities of states are of both spins, and are converged to about 5%, except beside narrow peaks and in dips. Those at the Fermi level are averaged over about 0.1 eV, so beside a steep edge they take in its tail.", "The rest of the states lies in shells that aren't named, such as most elements' outer s, or in no orbital, as between the atoms. Most metals' empty p shells aren't projected on, so their neighbours' counts and shares take in part of that weight.", "The d shell of Y is wide enough to take in part of the neighbours' states, so its weight in the filled states and at the Fermi level can be too high.", "These states are calculated without spin–orbit coupling, which would split Se 4p."], "values": {"filled_shells": {"Y 4d": {"electrons_per_atom": 2.1, "centre_eV": -2.45, "lower_mark_eV": -7.1, "upper_mark_eV": -0.3}, "Cu 3d": {"electrons_per_atom": 9.7, "centre_eV": -3.16, "lower_mark_eV": -3.6, "upper_mark_eV": -2.6}, "Se 4p": {"electrons_per_atom": 4.6, "centre_eV": -4.87, "lower_mark_eV": -6.0, "upper_mark_eV": -3.8}}, "states_at_the_fermi_level_per_eV_per_atom": 0.52, "mean_states_per_eV_per_atom_in_ranges_from_the_fermi_level": {"−1.5 to 0 eV": 0.48, "−0.3 to 0 eV": 0.63, "0 to 0.3 eV": 0.51, "0 to 1.5 eV": 0.68}, "shares_at_the_fermi_level_percent": {"Y 4d": 72, "Cu 3d": 4, "Se 4p": 3, "the rest": 20}, "states_at_the_fermi_level_per_eV_per_atom_of_its_element": {"Y 4d": 0.75, "Cu 3d": 0.078, "Se 4p": 0.072}}, "structure": {"cell": {"a": 3.974, "b": 22.745, "c": 4.076}, "sites": [["Y", "4c", 0, 0.0657, 0.25], ["Y", "4c", 0, 0.3208, 0.25], ["Cu", "4c", 0, 0.4627, 0.25], ["Se", "4c", 0, 0.1932, 0.25]], "relaxed_in": "r²SCAN", "starting_structure": "a calculated one from the Alexandria database"}, "ground_state": {"method": "r²SCAN", "program": "our DFT code", "energy_above_hull_meV_per_atom": 13, "magnetic_order": "none"}, "notes_on_the_results": {"notes": ["Within 1.5 eV of the Fermi level the density of states, per eV and atom and averaged over about 0.1 eV, is highest (0.84) at +0.55 eV. Within 1.5 eV of the Fermi level it is lowest (0.12) at the lower end of that range."]}, "run_times": {"this_property": ["Our DFT code, r²SCAN single point with density of states (8 atoms, 9×9×9 k-mesh, 4,624-point k-mesh for the density of states): 57 s on 16 vCPUs (AMD EPYC)."]}}